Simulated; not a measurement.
{"formula": "BaMgAuAl2", "space_group": "Imm2", "property": "Mössbauer parameters", "of": {"nucleus": "197Au"}, "method": {"name": "r²SCAN", "program": "dft", "known_error": "Those of linear gold(I) were 11 to 38% too small, and those of square-planar gold(III) up to 1.9 mm/s off, most of all where the measured one is near zero."}, "notes": ["Spin–orbit coupling is left out, which can move the gradients at and beside Au. In our tests it moved some heavy elements' by next to nothing, and Bi's in Bi₂Se₃ by over half.", "The line was fitted to shifts from −1.47 to +2.45 mm/s, so one outside that range may be further off."], "structure": {"cell": {"a": 4.568, "b": 4.679, "c": 11.4}, "sites": [["Ba", "2a", 0, 0, 0], ["Mg", "2b", 0, 0.5, 0.249], ["Au", "2a", 0, 0, 0.6204], ["Al", "2a", 0, 0, 0.3891], ["Al", "2b", 0, 0.5, 0.749]], "relaxed_in": "r²SCAN", "starting_structure": "a calculated one from the Alexandria database"}, "values": {"sites": {"Au": {"isomer_shift_mm_per_s": null, "quadrupole_splitting_mm_per_s": 2.38, "Vzz_1e21_V_per_m2": 22.4, "asymmetry": 0.05, "Vzz_axis": "along a"}}}, "ground_state": {"method": "r²SCAN", "program": "dft", "energy_above_hull_meV_per_atom": 40, "magnetic_order": "none"}, "notes_on_the_results": {"notes": ["The parameters are for atoms at rest. Velocities are for the γ ray of 77.3 keV. The splitting has the sign of eQVzz, for the ground level's tabulated quadrupole moment Q of +547 mb (Stone, IAEA, INDC(NDS)-0833, 2021).", "At Au the isomer shift comes out as +5.30 mm/s.", "By Löwdin's projections in the DFT code, Au's d orbitals hold 9.67 electrons, and dxy + dx²−y² − (dxz + dyz)/2 − dz² is −0.04, with z along the axis of Vzz. These counts move charge from anions to cations, so they compare only between sites with like neighbours, and to about 0.03 electron. A positive imbalance makes Vzz more positive, but uneven p orbitals, which aren't counted, often outweigh it.", "The isomer shift is against a source in Pt, from the density at the nucleus by a straight line that is fitted to the measured shifts of 12 sites. It misses those by nearly a fifth of their range, so the shift isn't given as a value."]}, "run_times": {"this_property": ["r²SCAN single point with electric field gradients (5 atoms, 3,240 k-points): 1.8 min on 4 vCPUs (Intel Xeon).", "r²SCAN single point with electric field gradients on a coarser k-mesh as a check (5 atoms, 1,600 k-points): 44 s on 4 vCPUs (Intel Xeon).", "r²SCAN single point (5 atoms, 864 k-points): 28 s on 4 vCPUs (AMD EPYC).", "Together these used 12 vCPU-minutes."]}}